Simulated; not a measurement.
{"formula": "Ba3Y(BO3)3", "space_group": "R-3", "property": "surface energy and band edges", "of": {"face": "(3 1 -4 2)", "termination": "Ba (out of Ba3B3O4), with O at 0.20 Å, half a plane of O at 0.34 Å, half a plane of O at 1.15 Å, Ba2B3O4 (out of Ba3B3O4) at 1.57 Å and O at 1.84 Å beneath it as cut"}, "method": {"name": "r²SCAN on a slab, with HSE06 for the band edges that are marked so", "program": "dft", "known_error": "In our tests on ten faces, ionisation energies were on average 0.4 eV off in HSE06 and 0.8 in r²SCAN, and up to 1.1 and 1.7 too low (MgO), and seven faces' affinities 0.3 and 0.4 eV off on average, and up to 0.9 and 1.2; the surface energy is untested."}, "notes": ["The band edges are the crystal's own, and leave out the face's states in the gap.", "The cut isn't flat, but goes round some atoms.", "The cut breaks 19.2 Ba–O (2.67 to 3.01 Å) and 3.4 Y–O (2.24 to 2.30 Å) bonds per nm², for the two new faces together.", "The slab is bare and stoichiometric. A learned potential (PET-OMat) chose its cut and starting positions, from which r²SCAN relaxed it, with its middle held. A reconstruction may have been missed.", "The remaining notes are on the crystal's structure and ground state.", "The gap in r²SCAN is typically 20 to 30% too narrow, by our tests."], "caution": "Some of these results are doubtful; see the notes after them.", "values": {"surface_energy_J_per_m2": 1.0, "ionisation_energy_eV": 4.95, "electron_affinity_eV": -0.46, "ionisation_energy_hse06_eV": 5.74, "electron_affinity_hse06_eV": -0.74, "gap_at_face_eV": 3.45, "filled_surface_states_above_valence_top_eV": 0.62, "empty_surface_states_below_conduction_bottom_eV": 1.35, "tensile_surface_stress_averaged_over_directions_N_per_m": 0.1, "outer_atoms_move_out_from_slab_middle_A": {"Ba": -0.22}}, "structure": {"cell": {"a": 12.906, "c": 9.58}, "sites": [["Ba", "18f", 0.04, 0.4687, 0.3088], ["Y", "3a", 0, 0, 0], ["Y", "3b", 0, 0, 0.5], ["B", "18f", 0.0573, 0.1936, 0.2357], ["O", "18f", 0.0081, 0.2595, 0.1882], ["O", "18f", 0.0396, 0.8825, 0.1455], ["O", "18f", 0.0524, 0.1662, 0.3766]], "relaxed_in": "r²SCAN", "starting_structure": "a calculated one from the Materials Cloud three-dimensional crystals database, as copied in the data set Massive Atomic Diversity", "slab": {"atoms": 192, "thickness_A": 15.6, "surface_cell": {"a": 8.11, "b": 21.84, "gamma": 88.5}}}, "ground_state": {"method": "r²SCAN", "program": "dft", "energy_above_hull_meV_per_atom": 6, "magnetic_order": "none"}, "notes_on_the_results": {"notes": ["Relaxing moves O atoms by up to 1.0 Å, so the values are of a face that has rearranged, and may no longer end as it was cut.", "The lowest of the face's empty states lies only 0.88 eV under the vacuum level, and so may reach well outside the face.", "The remaining notes are on the crystal's structure and ground state.", "The crystal lies 6 meV per atom above another structure of this formula, one from the Materials Project in space group P6_3cm."]}, "run_times": {"this_property": ["The learned potential PET-OMat, first guess at the structure, which DFT may not use (32 atoms): 9 s on 4 vCPUs (AMD EPYC).", "The learned potential PET-OMat, screening and relaxations of candidate slabs, 4 runs: from 4.7 min (at most 128 atoms, 1 face) to 18 min (at most 128 atoms, 13 faces) on 16 vCPUs (AMD EPYC), summing to 40 min.", "r²SCAN relaxation in a fixed cell (64 atoms, 4 k-points, cell with vacuum, 6 steps): 57 s on 4 vCPUs (AMD EPYC 9R45).", "r²SCAN relaxation in a fixed cell, 5 runs (cell with vacuum): from 37 s (96 atoms, 4 k-points, 5 steps) to 2.4 min (192 atoms, 2 k-points, 8 steps) on 16 vCPUs (AMD EPYC), summing to 7.3 min.", "r²SCAN single point, 4 runs: from 18 s (32 atoms, 30 k-points) to 69 s (64 atoms, 9 k-points, cell with vacuum) on 4 vCPUs, summing to 2.4 min.", "r²SCAN single point, 12 runs: from 18 s (64 atoms, 4 k-points, cell with vacuum) to 3.3 min (96 atoms, 49 k-points, cell with vacuum) on 16 vCPUs (AMD EPYC), summing to 13 min.", "r²SCAN single point with band energies, 3 runs (cell with vacuum): from 74 s (96 atoms, 9 k-points, bands at 17 k-points) to 6.4 min (192 atoms, 6 k-points, bands at 17 k-points) on 16 vCPUs (AMD EPYC), summing to 11 min.", "r²SCAN single point with band energies (32 atoms, 3×3×3 k-mesh, bands at 1 k-point): 12 s on 4 vCPUs (AMD EPYC).", "HSE06 single point with band energies (32 atoms, 3×3×3 k-mesh, bands at 1 k-point): 28 s on 16 vCPUs (AMD EPYC).", "HSE06 single point, 3 runs (cell with vacuum): from 84 s (64 atoms, 4 k-points) to 3.7 min (128 atoms, 2 k-points) on 16 vCPUs (AMD EPYC), summing to 7.0 min.", "Together these used 21 vCPU-hours.", "These runs were for 4 cuts of its faces together."]}}